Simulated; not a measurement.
{"formula": "Cr3Ir", "space_group": "Pm-3n", "property": "surface energy and work function", "of": {"face": "(1 1 0)", "termination": "half a plane of Cr, with Cr at 0.84 Å and Ir at 1.68 Å beneath it as cut"}, "method": {"name": "r²SCAN on a slab", "program": "dft", "known_error": "In our r²SCAN tests on four faces of Fe and Ni, work functions were 0.25 to 1.0 eV too low, and Fe's mean surface energy matched measurement; other magnets' are untested."}, "notes": ["The slab was started in the crystal's magnetic order, and no other was tried at the face.", "The surface stress is rough: in our test on one face of a metal, it went from 0.8 to 1.9 N/m with the mesh and the thickness.", "The moments are sizes, for each element's outermost atoms, however deep those lie. Each is within a sphere whose radius is about 0.4 of its atom's shortest bond, so a change in that bond at the face changes the value by that alone.", "The cut leaves half of one plane on each side, and a face that ends in a whole plane can have very different values.", "The cut breaks 44.8 Cr–Cr (2.36 to 2.90 Å) and 25.6 Cr–Ir (2.62 to 2.65 Å) bonds per nm², for the two new faces together.", "The slab is bare and stoichiometric. A learned potential (PET-OMat) chose its cut and starting positions, from which r²SCAN relaxed it. A reconstruction may have been missed, and no other thickness was tried.", "The values leave out spin–orbit coupling.", "The remaining notes are on the crystal's structure and ground state.", "A real form can lie above another if it is made at high pressure or temperature. DFT can also misrank two forms, as r²SCAN puts rutile above anatase, and hcp Co above bcc.", "r²SCAN puts the magnetic metals Cr, Fe and Co too low in energy beside many of their compounds, so one that has been made can seem unstable, most of all where that element is among its competing phases.", "r²SCAN can give a metal moments that are too large, or that the real one lacks, and can choose the wrong order."], "caution": "The crystal's structure or ground state is in some doubt; see the notes after the results.", "structure": {"cell": {"a": 4.716}, "sites": [["Cr", "6c", 0.25, 0, 0.5], ["Ir", "2a", 0, 0, 0]], "relaxed_in": "r²SCAN", "starting_structure": "a measured one from the Crystallography Open Database", "slab": {"atoms": 64, "thickness_A": 13.4, "surface_cell": {"a": 4.72, "b": 13.26, "gamma": 89.1}}}, "values": {"surface_energy_J_per_m2": 2.44, "work_function_eV": 4.04, "tensile_surface_stress_averaged_over_directions_N_per_m": -0.8, "outer_atoms_move_out_from_slab_middle_A": {"Cr": {"least": -0.29, "greatest": 0.01}}, "moment_within_spheres_of_topmost_atoms_μB": {"Cr": {"least": 2.61, "greatest": 3.09}}, "their_moment_within_spheres_in_the_crystal_μB": {"Cr": 2.04}}, "ground_state": {"method": "r²SCAN", "program": "dft", "energy_above_hull_meV_per_atom": 89, "magnetic_order": "antiferromagnetic"}, "notes_on_the_results": {"notes": ["Another cut of this face gives 2.44 J/m², as the mean of its two sides.", "The remaining notes are on the crystal's structure and ground state.", "Another structure of this formula, one built by analogy with a form of Mn₃Ir, in space group Cmcm, lies 7 meV per atom below the crystal.", "In its magnetic order, a distortion strains the crystal by up to 1.2%, which is averaged out in the structure that is given."]}, "run_times": {"this_property": ["The learned potential PET-OMat, first guess at the structure, which DFT may not use (8 atoms): 10 s on 4 vCPUs (AMD EPYC).", "The learned potential PET-OMat, screening and relaxations of candidate slabs, 3 runs (at most 96 atoms): from 47 s (1 face) to 1.8 min (8 faces) on 16 vCPUs, summing to 3.6 min.", "r²SCAN relaxation in a fixed cell, 6 runs (spin-polarised, cell with vacuum): from 15 min (32 atoms, 48 k-points, 6 steps) to 3.7 h (64 atoms, 24 k-points, 8 steps) on 16 vCPUs (AMD EPYC), summing to 7.6 h.", "r²SCAN single point, 10 runs (spin-polarised): from 3.1 min (8 atoms, 1,944 k-points) to 40 min (48 atoms, 81 k-points, cell with vacuum) on 16 vCPUs, summing to 2.9 h.", "r²SCAN single point, 2 runs (64 atoms, spin-polarised, cell with vacuum): 22 min (45 k-points) and 27 min (60 k-points) on 32 vCPUs (AMD EPYC).", "Together these used 195 vCPU-hours.", "These runs were for 6 cuts of its faces together."]}}